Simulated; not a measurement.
{"formula": "Cs4MgCdPb2", "space_group": "C2/m", "property": "refractive index and optical absorption", "method": {"name": "r²SCAN by independent particles, moved to HSE06's gap, without excitons, local fields, phonons or spin–orbit coupling", "program": "dft", "known_error": "In our tests on 54 crystals with direct gaps over 1.2 eV, it missed the refractive index measured below the gap by 3% on average, while Abbe numbers were about a quarter too high, and absorption near the edge was often only half the measured."}, "notes": ["If p, d or f levels of Pb form a band edge, spin–orbit coupling mixes them, which can brighten a weak or forbidden transition, though not one that parity forbids, and can shrink the spread between polarisations.", "The onsets share the error of HSE06's gap. In our tests on 56 compounds of Tl, Pb or Bi, HSE06 without spin–orbit coupling missed the measured gap by 0.5 eV on average, and was usually too wide.", "The remaining notes are on the crystal's structure and ground state.", "Without spin–orbit coupling, the gap in r²SCAN of a compound of Pb, Bi or Po can be far wider than the real one, as it is in PbTe and Bi₂Te₃.", "With spin–orbit coupling a gap in r²SCAN is usually too narrow, so it needn't be nearer the real one than the gap without."], "structure": {"cell": {"a": 9.059, "b": 12.222, "c": 6.99, "beta": 90.12}, "sites": [["Cs", "8j", 0.1427, 0.3317, 0.2533], ["Mg", "2a", 0, 0, 0], ["Cd", "2c", 0, 0, 0.5], ["Pb", "4i", 0.2471, 0, 0.2482]], "relaxed_in": "r²SCAN", "starting_structure": "a calculated one from the Open Quantum Materials Database"}, "values": {"refractive_index_at_long_wavelengths": 3.37, "electronic_permittivity": 11.3, "refractive_index_at_589_nm": 3.0, "refractive_index_at_589_nm_by_polarisation": {"at 41° from a": 3.15, "at 41° from c": 3.58, "along b": 2.24}, "birefringence_at_long_wavelengths": 0.777, "birefringence_at_589_nm": 1.34, "abbe_number": null, "onset_of_direct_absorption_at_1_per_μm_eV": 0.91, "onset_above_band_gap_eV": 0.41, "onset_of_direct_absorption_at_10_per_μm_eV": 1.32, "direct_absorption_at_589_nm_per_μm": 65, "efficiency_of_an_ideal_solar_cell_0.5_μm_thick_by_direct_absorption_percent": 12.5}, "ground_state": {"method": "r²SCAN", "program": "dft", "energy_above_hull_meV_per_atom": 0, "magnetic_order": "none"}, "notes_on_the_results": {"notes": ["Every transition is moved up by 0.05 eV, which makes the least direct gap 0.50 eV, as in HSE06. That is also its band gap.", "The transition across r²SCAN's least direct gap, at Γ, is weak: its Kane energy 2|p|²/m is 0.26 eV, as a mean over polarisations. The first transition at that point whose mean Kane energy is 1 eV or more lies 0.53 eV higher.", "Direct absorption that is under 1 per μm, but can still matter in a thick piece, begins at the least direct gap of 0.50 eV.", "Some polarisation reaches 1 per μm at 0.52 eV, and at 1.06 eV all of them do, a spread of 0.53 eV. The first polarisation lies along b and the last at 45° from c, 90° apart. In between, the strongest absorption falls back to 1.9 per μm, at 0.86 eV.", "Up to 8 eV, the mean ε₂, smoothed by 0.1 eV, has peaks of 19 at 2.0 eV and 6.8 at 3.8 eV.", "Light of 589 nm lies above the direct gap, so the index there is the real part of a complex one, which we haven't tested and which can change fast with the wavelength. The mean index doesn't rise from 656 nm to 486, where it is 3.78 and 1.91, so it has no Abbe number.", "Sunlight (AM1.5G) offers 66.7 mA/cm² above the band gap of 0.50 eV, of which a film 500 nm thick on a mirror, with no reflection at its front, absorbs 56.7. With only the radiative loss of a perfect absorber with that gap, a film's efficiency would be 12.5%.", "Spin–orbit coupling, which is left out, widens the least direct gap by 0.12 eV, and may move the onsets by as much. A solar cell's efficiency could be far from this one."]}, "run_times": {"this_property": ["HSE06 single point with band energies (8 atoms, 36 k-points, bands at 5 k-points): 28 s on 16 vCPUs (Intel Xeon).", "r²SCAN single point with independent-particle optics (8 atoms, 96 k-points, 48-point k-mesh for the optics, 111 bands, k·p interpolation between the k-points): 1.9 min on 4 vCPUs (Intel Xeon).", "r²SCAN single point with independent-particle optics (8 atoms, 96 k-points, 1 k-point for the optics, 13 empty bands): 50 s on 4 vCPUs (Intel Xeon).", "Together these used 18 vCPU-minutes."]}}